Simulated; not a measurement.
{"formula": "C4H14MgN2O10P2", "space_group": "P2_1", "property": "electric field gradients and quadrupole couplings", "method": {"name": "r²SCAN+rVV10", "program": "dft", "known_error": "In our tests on 74 crystals, 83 quadrupole couplings of various elements lay typically 10% from the measured ones, and within 25% four times in five, though small ones can be far off."}, "notes": ["The gradients are for atoms at rest. Vzz is the tensor's principal value of largest size. A coupling is the size of eQVzz/h, for the isotope's tabulated quadrupole moment Q (Stone, IAEA, INDC(NDS)-0833, 2021). A site's number counts its element's sites in the structure's order.", "Our tests had no ²H, and no ¹⁴N in a molecule. Where water or a CH₃, NH₃ or NH₄ group turns, a measured coupling is an average, and can be far smaller.", "The remaining notes are on the crystal's structure and ground state.", "The gap in r²SCAN+rVV10 is typically 20 to 30% too narrow, by our tests."], "caution": "Some of these results are doubtful; see the notes after them.", "structure": {"cell": {"a": 7.194, "b": 9.052, "c": 8.664, "beta": 94.61}, "sites": [["N", "2a", 0.0123, 0, 0.322], ["N", "2a", 0.4764, 0.8274, 0.2727], ["H", "2a", 0.0597, 0.4339, 0.7606], ["H", "2a", 0.0412, 0.102, 0.2745], ["H", "2a", 0.0731, 0.5132, 0.59], ["H", "2a", 0.1115, 0.151, 0.6082], ["H", "2a", 0.1541, 0.8182, 0.424], ["H", "2a", 0.1898, 0.7946, 0.8781], ["H", "2a", 0.219, 0.8448, 0.1445], ["H", "2a", 0.2638, 0.9906, 0.4647], ["H", "2a", 0.3038, 0.061, 0.8844], ["H", "2a", 0.3335, 0.0142, 0.1869], ["H", "2a", 0.3808, 0.6736, 0.611], ["H", "2a", 0.4495, 0.719, 0.3013], ["H", "2a", 0.438, 0.3808, 0.6435], ["H", "2a", 0.4581, 0.3224, 0.8287], ["Mg", "2a", 0.2461, 0.4215, 0.0491], ["C", "2a", 0.1893, 0.9245, 0.3749], ["C", "2a", 0.2129, 0.3278, 0.3639], ["C", "2a", 0.2994, 0.9071, 0.2345], ["C", "2a", 0.3149, 0.4785, 0.3722], ["P", "2a", 0.1225, 0.118, 0.8589], ["P", "2a", 0.361, 0.7259, 0.8582], ["O", "2a", 0.0035, 0.5368, 0.0415], ["O", "2a", 0.0609, 0.0809, 0.6825], ["O", "2a", 0.1359, 0.2843, 0.8772], ["O", "2a", 0.1635, 0.2795, 0.2308], ["O", "2a", 0.1872, 0.2685, 0.4907], ["O", "2a", 0.3398, 0.5625, 0.8845], ["O", "2a", 0.3541, 0.5306, 0.5053], ["O", "2a", 0.3493, 0.5378, 0.2471], ["O", "2a", 0.3951, 0.7591, 0.6828], ["O", "2a", 0.4893, 0.3051, 0.0424]], "relaxed_in": "r²SCAN+rVV10", "starting_structure": "a measured one from the Crystallography Open Database"}, "values": {"sites": {"N1": {"Vzz_1e21_V_per_m2": 2.48, "asymmetry": 0.61, "Vzz_axis": "towards a neighbouring C", "isotope": "14N", "quadrupole_coupling_size_MHz": 1.22, "highest_NQR_line_MHz": 1.1}, "N2": {"Vzz_1e21_V_per_m2": 2.6, "asymmetry": 0.19, "Vzz_axis": "towards a neighbouring C", "isotope": "14N", "quadrupole_coupling_size_MHz": 1.28, "highest_NQR_line_MHz": 1.02}, "H1": {"Vzz_1e21_V_per_m2": 2.5, "asymmetry": 0.03, "isotope": "2H", "quadrupole_coupling_size_MHz": 0.173, "highest_NQR_line_MHz": 0.131}, "H2": {"Vzz_1e21_V_per_m2": 2.52, "asymmetry": 0.06, "isotope": "2H", "quadrupole_coupling_size_MHz": 0.174, "highest_NQR_line_MHz": 0.133}, "H3": {"Vzz_1e21_V_per_m2": 3.16, "asymmetry": 0.04, "isotope": "2H", "quadrupole_coupling_size_MHz": 0.218, "highest_NQR_line_MHz": 0.166}, "H4": {"Vzz_1e21_V_per_m2": 2.93, "asymmetry": 0.11, "isotope": "2H", "quadrupole_coupling_size_MHz": 0.202, "highest_NQR_line_MHz": 0.157}, "H5": {"Vzz_1e21_V_per_m2": 2.7, "asymmetry": 0.07, "isotope": "2H", "quadrupole_coupling_size_MHz": 0.186, "highest_NQR_line_MHz": 0.143}, "H6": {"Vzz_1e21_V_per_m2": 1.64, "asymmetry": 0.01, "isotope": "2H", "quadrupole_coupling_size_MHz": 0.113, "highest_NQR_line_MHz": 0.085}, "H7": {"Vzz_1e21_V_per_m2": 2.66, "asymmetry": 0.07, "isotope": "2H", "quadrupole_coupling_size_MHz": 0.184, "highest_NQR_line_MHz": 0.141}, "H8": {"Vzz_1e21_V_per_m2": 2.7, "asymmetry": 0.07, "isotope": "2H", "quadrupole_coupling_size_MHz": 0.186, "highest_NQR_line_MHz": 0.143}, "H9": {"Vzz_1e21_V_per_m2": 1.64, "asymmetry": 0.01, "isotope": "2H", "quadrupole_coupling_size_MHz": 0.113, "highest_NQR_line_MHz": 0.085}, "H10": {"Vzz_1e21_V_per_m2": 2.67, "asymmetry": 0.06, "isotope": "2H", "quadrupole_coupling_size_MHz": 0.185, "highest_NQR_line_MHz": 0.141}, "H11": {"Vzz_1e21_V_per_m2": 2.97, "asymmetry": 0.1, "isotope": "2H", "quadrupole_coupling_size_MHz": 0.205, "highest_NQR_line_MHz": 0.159}, "H12": {"Vzz_1e21_V_per_m2": 2.7, "asymmetry": 0.07, "isotope": "2H", "quadrupole_coupling_size_MHz": 0.187, "highest_NQR_line_MHz": 0.143}, "H13": {"Vzz_1e21_V_per_m2": 2.7, "asymmetry": 0.02, "isotope": "2H", "quadrupole_coupling_size_MHz": 0.187, "highest_NQR_line_MHz": 0.141}, "H14": {"Vzz_1e21_V_per_m2": 2.81, "asymmetry": 0.04, "isotope": "2H", "quadrupole_coupling_size_MHz": 0.194, "highest_NQR_line_MHz": 0.148}, "Mg": {"Vzz_1e21_V_per_m2": 0.6, "asymmetry": 0.85, "isotope": "25Mg", "quadrupole_coupling_size_MHz": 2.89, "highest_NQR_line_MHz": 0.783}, "C1": {"Vzz_1e21_V_per_m2": 3.65, "asymmetry": 0.3}, "C2": {"Vzz_1e21_V_per_m2": 3.73, "asymmetry": 0.27}, "C3": {"Vzz_1e21_V_per_m2": 3.5, "asymmetry": 0.39}, "C4": {"Vzz_1e21_V_per_m2": 3.98, "asymmetry": 0.35}, "P1": {"Vzz_1e21_V_per_m2": 4.94, "asymmetry": 0.32}, "P2": {"Vzz_1e21_V_per_m2": 4.64, "asymmetry": 0.09}, "O1": {"Vzz_1e21_V_per_m2": 7.82, "asymmetry": 0.09, "isotope": "17O", "quadrupole_coupling_size_MHz": 4.84, "highest_NQR_line_MHz": 1.45}, "O2": {"Vzz_1e21_V_per_m2": 11.3, "asymmetry": 0.77, "isotope": "17O", "quadrupole_coupling_size_MHz": 7.01, "highest_NQR_line_MHz": 1.93}, "O3": {"Vzz_1e21_V_per_m2": 8.0, "asymmetry": 0.16, "isotope": "17O", "quadrupole_coupling_size_MHz": 4.95, "highest_NQR_line_MHz": 1.48}, "O4": {"Vzz_1e21_V_per_m2": -11.1, "asymmetry": 0.66, "isotope": "17O", "quadrupole_coupling_size_MHz": 6.85, "highest_NQR_line_MHz": 1.92}, "O5": {"Vzz_1e21_V_per_m2": -13.7, "asymmetry": 0.48, "isotope": "17O", "quadrupole_coupling_size_MHz": 8.48, "highest_NQR_line_MHz": 2.44}, "O6": {"Vzz_1e21_V_per_m2": 7.8, "asymmetry": 0.17, "isotope": "17O", "quadrupole_coupling_size_MHz": 4.83, "highest_NQR_line_MHz": 1.44}, "O7": {"Vzz_1e21_V_per_m2": -13.0, "asymmetry": 0.54, "isotope": "17O", "quadrupole_coupling_size_MHz": 8.02, "highest_NQR_line_MHz": 2.29}, "O8": {"Vzz_1e21_V_per_m2": -11.2, "asymmetry": 0.64, "isotope": "17O", "quadrupole_coupling_size_MHz": 6.95, "highest_NQR_line_MHz": 1.95}, "O9": {"Vzz_1e21_V_per_m2": 11.5, "asymmetry": 0.67, "isotope": "17O", "quadrupole_coupling_size_MHz": 7.15, "highest_NQR_line_MHz": 2.0}, "O10": {"Vzz_1e21_V_per_m2": 7.97, "asymmetry": 0.11, "isotope": "17O", "quadrupole_coupling_size_MHz": 4.94, "highest_NQR_line_MHz": 1.48}}}, "ground_state": {"method": "r²SCAN+rVV10", "program": "dft", "energy_above_hull_meV_per_atom": 142, "magnetic_order": "none"}, "notes_on_the_results": {"notes": ["By Löwdin's projections, N1's p orbital along the axis of Vzz holds 1.26 electrons, and the two across it 1.41 each on average; N2's p orbital along the axis of Vzz holds 1.26 electrons, and the two across it 1.41 each on average. These counts move charge from anions to cations, so they compare only between sites with like neighbours, and to about 0.03 electron. In our tests an imbalance of under 0.2 electron followed the gradient poorly.", "Where the asymmetry is near 1, Vzz's sign and axis say little."]}, "run_times": {"this_property": ["r²SCAN+rVV10 single point with electric field gradients (66 atoms, 72 k-points): 43 s on 16 vCPUs (AMD EPYC).", "r²SCAN+rVV10 single point (66 atoms, 72 k-points): 54 s on 16 vCPUs (AMD EPYC).", "Together these used 26 vCPU-minutes."]}}